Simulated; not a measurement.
{"formula": "Ca2CuO3", "space_group": "Immm", "property": "a first look at the mean thermal expansion and, from orthorhombic up, each axis's", "method": {"name": "quasi-harmonic phonons in a learned potential, starting from the crystal as relaxed in r²SCAN", "program": "the learned potential PET-OMat", "settings": {"potential": "PET-OMat"}, "run_in": "PET-OMat", "by_quantity": ["bulk modulus: PET-OMat, Reuss's bound at 300 K, on a structure that the potential relaxed and DFT didn't", "Grüneisen parameter: PET-OMat, quasi-harmonic to first order, on a structure that the potential relaxed and DFT didn't, at 300 K", "heat capacity: PET-OMat, quasi-harmonic to first order, at constant pressure, on a structure that the potential relaxed and DFT didn't, at 300 K", "linear thermal expansion: PET-OMat, quasi-harmonic to first order, on a structure that the potential relaxed and DFT didn't, at 300 K; a mean over directions"], "in_general": "The potential, not DFT, relaxes the crystal, whose phonons are calculated with it pulled and pushed. Grüneisen's relation gives the expansion, at the volume of 0 K. A potential's phonons can change erratically with strain. Which axis expands most is often wrong. The potential gives the forces and stresses. Our own scripts relax the crystal and take its compliance and force constants by finite differences, phonopy interpolates those, and the scripts sum over the modes.", "caveats": ["This first-order formula was chosen here over the full quasi-harmonic one because it matched measured expansions better, and this crystal may have been among those compared."]}, "caution": "Some of these results are doubtful; see the notes after them.", "structure": {"cell": {"a": 3.248, "b": 3.774, "c": 12.142}, "sites": [["Ca", "4i", 0, 0, 0.3504], ["Cu", "2a", 0, 0, 0], ["O", "2d", 0.5, 0, 0.5], ["O", "4i", 0, 0, 0.1604]], "relaxed_in": "r²SCAN", "starting_structure": "a measured one from the Crystallography Open Database"}, "values": {"mean_linear_thermal_expansion_at_300_K_by_a_learned_potential_in_10⁻⁶/K": 15.5, "mean_linear_thermal_expansion_from_300_to_1000_K_by_a_learned_potential_in_10⁻⁶/K": null, "mean_Grüneisen_parameter_at_300_K_by_a_learned_potential": 1.76, "thermal_pressure_coefficient_at_300_K_by_a_learned_potential_in_MPa/K": 4.79, "Reuss_bulk_modulus_at_300_K_by_a_learned_potential_in_GPa": "99.9 (and 106.6 at 0 K without vibrations)", "heat_capacity_at_constant_pressure_at_300_K_by_a_learned_potential_in_J/(K·mol_of_atoms)": 21.8, "thermal_expansion_along_a_at_300_K_by_a_learned_potential_in_10⁻⁶/K": 23.1, "thermal_expansion_along_b_at_300_K_by_a_learned_potential_in_10⁻⁶/K": 12.6, "thermal_expansion_along_c_at_300_K_by_a_learned_potential_in_10⁻⁶/K": 10.8}, "notes_on_the_results": {"notes": ["Thermal expansion, quasi-harmonic to first order, in the learned potential PET-OMat, which learned PBE. The potential itself relaxed the crystal, to 12.79 Å³ per atom, and every value here is for that structure, which DFT didn't relax. The phonons are on a dense mesh, with the crystal pulled and pushed a little. The axes are those of its cell in Immm, with a = 3.29, b = 3.83 and c = 12.19 Å. The values along them are very unsure: the length of our pulls alone can part two equivalent directions by 10 × 10⁻⁶/K, as it did when hcp Zr was treated as orthorhombic. It leaves out electrons, spins, defects, melting and other changes of phase, and any anharmonicity beyond the modes' shift with strain. PET-OMat takes no spins as input, and learned mostly from parallel ones.", "At 300 K the mean linear coefficient is 15.5 × 10⁻⁶/K: 23.1 along a, 12.6 along b and 10.8 along c. The mean coefficient is 7.5 at 100 K, 13.4 at 200 K, 16.5 at 400 K, 17.0 at 500 K and 17.4 at 700 K. By 1000 K its length along an axis has changed by over 1.7%, beyond which this first-order theory isn't trusted. At face value, and if the crystal stays solid, it gives an average of 17.1 from 300 to 1000 K, which isn't counted as a result. The modes and the stiffness are kept as at 0 K, so a real crystal's coefficient usually rises further when hot.", "At 300 K the coefficient is the mean Grüneisen parameter, 1.76, times the heat capacity, 2.73 J/(K cm³), over three times the bulk modulus, 103.0 GPa by Reuss's bound, all at the volume that zero-point motion gives at 0 K. The first two multiply to the thermal pressure coefficient, by which the pressure rises at fixed volume: 4.79 MPa/K.", "The lowest third of the modes, at 150 cm⁻¹ on average and with 51% of their kinetic energy on Ca, have a Grüneisen parameter of 1.98, and add 6.5 × 10⁻⁶/K to the mean coefficient. For the middle third (249 cm⁻¹, 46% on O) those are 1.88 and 5.8, and for the highest (429 cm⁻¹, 83% on O) 1.31 and 3.2.", "If the cell were held, the thermal pressure would grow by 4.69 along a, 4.85 along b and 4.97 along c, in MPa/K. The compliances that turn that into strain, at the volume of 0 K, are S₁₁ = 6.28, S₂₂ = 5.56, S₃₃ = 5.52, S₁₂ = −0.37, S₁₃ = −0.91 and S₂₃ = −2.55 per TPa.", "Zero-point motion changes the static crystal's volume by +0.99%, and warming to 300 K by a further +0.85%. That takes the bulk modulus from the static crystal's 106.6 GPa to 99.9. The heat capacity at 300 K is 21.2 J/(K·mol of atoms) at constant volume, and 21.8 at constant pressure."], "on_the_method": {"caveats": ["The phonons are on a dense mesh, with the crystal pulled and pushed a little. The axes are those of its cell in Immm, with a = 3.29, b = 3.83 and c = 12.19 Å. The values along them are very unsure: the length of our pulls alone can part two equivalent directions by 10 × 10⁻⁶/K, as it did when hcp Zr was treated as orthorhombic. It leaves out electrons, spins, defects, melting and other changes of phase, and any anharmonicity beyond the modes' shift with strain."]}}, "run_times": {"this_calculation": ["The learned potential PET-OMat, relaxation (6 atoms): 9 s on 4 vCPUs (AMD EPYC).", "The learned potential PET-OMat, relaxation, and quasi-harmonic phonons in supercells (6-atom unit cell): 1.9 min on 4 vCPUs (AMD EPYC).", "Together these used 8.0 vCPU-minutes."]}}